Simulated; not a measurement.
{"formula": "Mg2SnGeP4", "space_group": "I-4", "property": "self-trapping of a carrier as a small polaron", "of": {"carrier": "hole"}, "method": {"name": "r²SCAN supercell at one k-point, searched from several distortions in PBEsol, with the carrier's self-interaction avoided by taking its energy from an orbital of the distorted, neutral cell and its forces from a run with a twentieth of it", "program": "VASP 6.6.1, with our DFT code for the permittivities", "known_error": "In 34 cases in oxides and halides, of which only three were free holes, it agreed with measurement on whether a carrier traps itself."}, "notes": ["A starting distortion around a single atom was calculated for P, and for no other element.", "Only a few of the crystal's bonds and sites were distorted, so a trap elsewhere isn't ruled out.", "The values leave out spin–orbit coupling.", "The remaining notes are on the crystal's structure and ground state.", "The gap in r²SCAN is typically 20 to 30% too narrow, by our tests."], "values": {"trapping_energy_eV": 0.0}, "structure": {"cell": {"a": 5.827, "c": 11.085}, "sites": [["Mg", "2a", 0, 0, 0], ["Mg", "2c", 0, 0.5, 0.25], ["Sn", "2b", 0, 0, 0.5], ["Ge", "2d", 0, 0.5, 0.75], ["P", "8g", 0.2329, 0.2652, 0.6309]], "relaxed_in": "r²SCAN", "starting_structure": "a calculated one from the Open Quantum Materials Database"}, "ground_state": {"method": "r²SCAN", "program": "our DFT code", "energy_above_hull_meV_per_atom": 7, "magnetic_order": "none"}, "notes_on_the_results": {"notes": ["The supercell has 48 atoms, and its images lie 10.8 Å apart. In that cell, at one mean-value k-point, away from Γ, VASP relaxed one starting distortion with PBEsol, in which it never bound the hole, and then that one with r²SCAN. In r²SCAN, at that k-point, the undistorted cell's highest filled orbital is 82% on P, 7% on Sn and 6% on Ge, counting only what lies within spheres about the atoms.", "No self-trapped hole was found. From the likeliest starting structure it spread too far to count as localised in both functionals, even when the forces that it exerts on the atoms were artificially increased. So the trapping energy is given as 0. A large polaron, wider than the cell, isn't ruled out."]}, "run_times": {"this_property": ["Our DFT code, r²SCAN single point (8 atoms, 4×4×4 k-mesh): 5 s on 4 vCPUs (Intel Xeon 6975P-C).", "Our DFT code, r²SCAN DFPT Γ-point phonons, permittivity and Born charges with their ground state (8 atoms, 75 k-points, 7×7×7 k-mesh for the density and further k-points of its own for the field's response): 69 s on 4 vCPUs (AMD EPYC 9R45).", "pydefect, finite-size charge corrections, 2 runs: 2 s each on 4 vCPUs (Intel Xeon)."]}}